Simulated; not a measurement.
{"formula": "KHF2", "space_group": "I4/mcm", "property": "relaxed structure and ground state", "method": {"name": "r²SCAN0", "program": "dft", "in_general": "The crystal is relaxed with density functional theory in a plane-wave PAW code, using r²SCAN0, a hybrid of r²SCAN with a quarter of exact exchange, with spin. DFT starts from a learned potential's guess (PET-MAD or PET-OMat) where that lies near the starting structure, and from the starting structure too where the guess goes far. A few collinear magnetic orders are tried wherever a moment survives, and the relaxation keeps the starting symmetry unless such an order lowers it. All this is at 0 K, for perfectly ordered crystals, without zero-point energy, spin–orbit coupling, a Hubbard U or long-range dispersion forces. Here r²SCAN relaxes each crystal first and searches its magnetic orders. r²SCAN0 then relaxes it again on a coarser k-mesh, and its energy is corrected to the usual mesh by the change that r²SCAN shows between the two. In HSE06, where we tested it, that leaves an error of about 2 meV per atom in an insulator, and up to 20 in a metal. Where both functionals give a crystal no moments and a gap of over 0.15 eV, and r²SCAN shows that the coarser mesh displaces its structure, that is corrected in the same way."}, "structure": {"cell": {"a": 5.592, "c": 6.704}, "sites": [["K", "4a", 0, 0, 0.25], ["H", "4d", 0, 0.5, 0], ["F", "8h", 0.1425, 0.6425, 0]], "relaxed_in": "r²SCAN0", "starting_structure": "a measured one from the Crystallography Open Database", "before_relaxation": {"space_group": "I4/mcm", "cell": {"a": 5.67, "c": 6.81}, "sites": [["K", "4a", 0, 0, 0.25], ["H", "4d", 0, 0.5, 0], ["F", "8h", 0.1408, 0.6408, 0]]}}, "values": {"volume_Å3_per_atom": 13.1, "density_g_per_cm3": 2.47, "formation_energy_eV_per_atom": -2.474, "band_gap_eV": 10.65, "least_direct_gap_eV": 10.65, "magnetic_order": "none"}, "measured": ["Measured at an unlisted temperature: a = 5.670 Å and c = 6.810 Å (Peterson and Levy, The Journal of Chemical Physics, 1952; COD 1009029). The relaxed volume is 4.2% smaller. In the measured cell, the relaxed fractional coordinates put every atom within 0.02 Å of its measured place."], "notes_on_the_results": {"notes": ["Relaxed KHF₂: space group I4/mcm, 8 atoms in the primitive cell, 13.10 Å³ per atom, 2.47 g/cm³", "Neighbours: K has 8 F at 2.73 Å [KF₈ square antiprism]. H has 2 F at 1.13 Å (180° apart). F has 1 H at 1.13 Å and 4 K at 2.73 Å. The shortest K–K distance is 3.35 Å.", "Formation energy: −2.474 eV per atom, from bcc K (space group Im-3m), H₂ molecules and F₂ molecules.", "Magnetism: no moments.", "r²SCAN had relaxed the crystal to 13.26 Å³ per atom.", "Band gap (r²SCAN0): 10.65 eV, direct, at Γ. On this structure r²SCAN's gap is 8.06 eV, from the zone-boundary point k = (0, 0, 1) to Γ, and its least direct gap is 8.12 eV. Here k is in the reciprocal axes of the conventional cell."]}, "run_times": {"this_calculation": ["r²SCAN single point, 4 runs (8 atoms): from 1 s (3×3×3 k-mesh) to 6 s (5×5×5 k-mesh, spin-polarised) on 4 vCPUs (AMD EPYC), summing to 14 s.", "r²SCAN relaxation (8 atoms, 5×5×5 k-mesh, 3 steps): 3 s on 4 vCPUs (AMD EPYC).", "r²SCAN0 relaxation (8 atoms, 3×3×3 k-mesh, 4 steps): 11 s on 16 vCPUs (AMD EPYC).", "r²SCAN single point with band energies, 2 runs (8 atoms, 5×5×5 k-mesh): 2 s (bands at 6 k-points) and 5 s (bands at 60 k-points) on 4 vCPUs (AMD EPYC).", "r²SCAN0 single point with band energies (8 atoms, 75 k-points, bands at 2 k-points): 7 s on 16 vCPUs (AMD EPYC).", "Together these used 6.4 vCPU-minutes."]}}